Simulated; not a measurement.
{"material": "amorphous Si₀.₉B₀.₁O₁.₉₅ on monolayer WSe₂", "family": "amorphous insulators on monolayer channels", "design": {"channel": "WSe2", "host": "Si", "guest": "B", "share": 0.1, "nitrogen": 0}, "what": "one cell of amorphous Si₀.₉B₀.₁O₁.₉₅", "formula": "B4O78Si36", "method": "Quenched from the melt with the learned potential PET-MAD, which also gave the vibrations, and relaxed with its cell in r²SCAN (our DFT code). The gap with vibrations is from one snapshot, so its difference from the gap at rest is noisy. A gap is at Γ. It passes over one filled level for every 20 anions, and up to as many empty ones that are spread over fewer than ten atoms. The optical permittivity is from r²SCAN in VASP.", "check_against_measurements": {"summary": "This method failed its check, against 20 barriers for holes by photoemission on MoS₂ and WS₂ of one or more layers. A change of insulator was 1.31 eV off (root mean square), where 0.5 was allowed and predicting no change gives 1.28. The values were 1.0 eV off, and the worst, one each of TiO₂ and ZnO, 2.5 eV. Three changes of channel on silica were 0.95 eV off, against 0.57. Six conduction edges by internal photoemission were from 0.4 eV too low to 1.4 eV too high. These figures are from before hydrogen was tethered to the anions in the melt. The channel's gap, which the barrier for electrons subtracts, is unchecked, as are the density, the permittivity and the bonds.", "properties": {}}, "caveats": ["By our own rule, a cell is partly crystallised if its cations' strongest Bragg peak is over half a perfect crystal's. Glassy ones have 0.15 to 0.4 of it, and some lie between.", "The hybrid's gaps of these glasses can miss those of real films by about 2 eV either way. Silica's is 9.9 eV against a measured 8.9 (Afanas'ev and Stesmans, 2000)."], "quench_ps": 13.8, "partly_crystallised": false, "density_g_cm3": 2.206, "optical_permittivity_zz": 2.143, "gap_ev": {"r2scan": 6.359, "hse06": 7.468, "dielectric_dependent_pbe0": 10.528, "dielectric_dependent_pbe0_with_vibrations": 10.161}, "cations": {"B": {"anions_around": 3.0, "median_bond_angstrom": 1.371}, "Si": {"anions_around": 4.0, "median_bond_angstrom": 1.625}}, "largest_force_left_ev_angstrom": 0.058, "structure_from_learned_potential": {"lattice_angstrom": [[11.986, 0.0, 0.0], [0.0, 11.986, 0.0], [0.0, 0.0, 11.986]], "sites_fractional": [["O", 0.1914, 0.4561, 0.0738], ["Si", 0.9711, 0.5262, 0.3954], ["O", 0.0906, 0.3379, 0.6681], ["O", 0.8034, 0.172, 0.0848], ["O", 0.7404, 0.3391, 0.5414], ["O", 0.0083, 0.2512, 0.2037], ["Si", 0.166, 0.2262, 0.6539], ["B", 0.7642, 0.0845, 0.6482], ["O", 0.7845, 0.3009, 0.2439], ["O", 0.1401, 0.5528, 0.6108], ["O", 0.0634, 0.6839, 0.764], ["Si", 0.1264, 0.4221, 0.9596], ["Si", 0.901, 0.8561, 0.9861], ["O", 0.6852, 0.1229, 0.7217], ["Si", 0.9842, 0.5852, 0.8179], ["Si", 0.3803, 0.0164, 0.9372], ["Si", 0.4297, 0.0164, 0.712], ["Si", 0.0702, 0.7128, 0.0955], ["Si", 0.8018, 0.2269, 0.4976], ["O", 0.2036, 0.7873, 0.4063], ["O", 0.625, 0.7806, 0.8679], ["O", 0.6394, 0.4909, 0.6725], ["Si", 0.0443, 0.4573, 0.6252], ["O", 0.9028, 0.2483, 0.4097], ["B", 0.5657, 0.5781, 0.6867], ["O", 0.3333, 0.9425, 0.4803], ["O", 0.3449, 0.57, 0.1797], ["Si", 0.8571, 0.9029, 0.5502], ["Si", 0.6912, 0.1182, 0.856], ["O", 0.8615, 0.9676, 0.0477], ["O", 0.9024, 0.8832, 0.8534], ["O", 0.009, 0.1188, 0.0251], ["O", 0.5547, 0.5197, 0.1823], ["O", 0.9664, 0.6216, 0.094], ["Si", 0.9821, 0.9069, 0.748], ["Si", 0.202, 0.0047, 0.7891], ["O", 0.9354, 0.9959, 0.485], ["O", 0.2484, 0.0005, 0.9157], ["O", 0.3529, 0.5452, 0.9572], ["O", 0.4506, 0.0838, 0.5991], ["Si", 0.4406, 0.5164, 0.2583], ["Si", 0.2289, 0.8603, 0.5183], ["O", 0.5034, 0.619, 0.5978], ["O", 0.9431, 0.4385, 0.2977], ["O", 0.5905, 0.4221, 0.9853], ["O", 0.1112, 0.9049, 0.7877], ["O", 0.7619, 0.9745, 0.6162], ["O", 0.9863, 0.7809, 0.4076], ["O", 0.3666, 0.2058, 0.2177], ["Si", 0.6159, 0.532, 0.0601], ["O", 0.5229, 0.9204, 0.7312], ["O", 0.603, 0.2576, 0.1228], ["O", 0.5201, 0.3156, 0.6157], ["O", 0.549, 0.2409, 0.3487], ["O", 0.5202, 0.0293, 0.3983], ["O", 0.2199, 0.4006, 0.8636], ["O", 0.0427, 0.3241, 0.9932], ["O", 0.9841, 0.4498, 0.5058], ["Si", 0.6119, 0.1215, 0.3627], ["Si", 0.4712, 0.5388, 0.4913], ["O", 0.0936, 0.7571, 0.2198], ["O", 0.0265, 0.8157, 0.0193], ["Si", 0.3137, 0.4967, 0.8357], ["O", 0.8246, 0.1215, 0.8857], ["O", 0.9545, 0.5005, 0.7173], ["B", 0.886, 0.7317, 0.43], ["O", 0.2935, 0.2713, 0.6342], ["O", 0.615, 0.2173, 0.9089], ["O", 0.0858, 0.5936, 0.3667], ["O", 0.428, 0.0888, 0.8288], ["O", 0.8413, 0.1613, 0.6083], ["O", 0.1718, 0.1347, 0.7559], ["O", 0.3887, 0.0794, 0.0535], ["O", 0.417, 0.2863, 0.0141], ["O", 0.5804, 0.4625, 0.4661], ["Si", 0.7147, 0.2073, 0.1759], ["Si", 0.3933, 0.3631, 0.6369], ["Si", 0.6246, 0.396, 0.5752], ["Si", 0.1774, 0.6586, 0.6884], ["O", 0.0589, 0.5257, 0.9114], ["O", 0.8061, 0.8025, 0.4732], ["Si", 0.4087, 0.0564, 0.473], ["Si", 0.0973, 0.7282, 0.35], ["O", 0.5714, 0.6379, 0.9896], ["Si", 0.2737, 0.5638, 0.0668], ["O", 0.6765, 0.0982, 0.2468], ["Si", 0.0367, 0.0403, 0.565], ["O", 0.4539, 0.9029, 0.9387], ["O", 0.191, 0.6699, 0.0514], ["O", 0.4037, 0.3932, 0.3065], ["Si", 0.4171, 0.2591, 0.328], ["Si", 0.5542, 0.2938, 0.0027], ["O", 0.6482, 0.9973, 0.8993], ["Si", 0.8775, 0.0942, 0.0076], ["O", 0.2041, 0.2097, 0.0804], ["O", 0.873, 0.6168, 0.8876], ["O", 0.3593, 0.1761, 0.4237], ["O", 0.2711, 0.6078, 0.7712], ["O", 0.2279, 0.7622, 0.6166], ["O", 0.3037, 0.9646, 0.7072], ["O", 0.8713, 0.6194, 0.4135], ["Si", 0.0688, 0.2255, 0.0826], ["O", 0.7518, 0.5513, 0.0706], ["O", 0.3996, 0.4285, 0.7568], ["O", 0.4433, 0.5942, 0.3712], ["Si", 0.3397, 0.2, 0.0886], ["O", 0.7075, 0.1406, 0.4536], ["Si", 0.5654, 0.8989, 0.8589], ["B", 0.582, 0.676, 0.8827], ["O", 0.8132, 0.7622, 0.0278], ["O", 0.1026, 0.1584, 0.5522], ["O", 0.9832, 0.0315, 0.6916], ["Si", 0.9134, 0.3074, 0.2863], ["O", 0.131, 0.9452, 0.5505], ["O", 0.3723, 0.4564, 0.5389], ["O", 0.5492, 0.6168, 0.7921], ["O", 0.9313, 0.8346, 0.6442], ["Si", 0.8495, 0.6318, 0.0226]]}, "structure_after_r2scan": {"lattice_angstrom": [[11.85, -0.265, 0.417], [-0.265, 12.063, 0.31], [0.417, 0.31, 12.152]], "sites_fractional": [["O", 0.1805, 0.4588, 0.0674], ["Si", 0.9728, 0.5281, 0.4133], ["O", 0.0837, 0.3241, 0.6772], ["O", 0.8156, 0.1775, 0.0901], ["O", 0.7522, 0.3493, 0.5512], ["O", 0.0146, 0.2665, 0.2065], ["Si", 0.1652, 0.2202, 0.6597], ["B", 0.7729, 0.0806, 0.6513], ["O", 0.796, 0.3252, 0.2297], ["O", 0.1503, 0.5374, 0.6201], ["O", 0.0653, 0.6742, 0.7563], ["Si", 0.1209, 0.4228, 0.9575], ["Si", 0.8947, 0.8566, 0.998], ["O", 0.7066, 0.1205, 0.7347], ["Si", 0.9796, 0.5774, 0.8179], ["Si", 0.3671, 0.0103, 0.9394], ["Si", 0.4277, 0.0202, 0.7165], ["Si", 0.0684, 0.7145, 0.0904], ["Si", 0.7989, 0.2364, 0.5015], ["O", 0.1887, 0.8099, 0.3949], ["O", 0.6206, 0.7878, 0.8603], ["O", 0.6444, 0.5071, 0.6562], ["Si", 0.0448, 0.4454, 0.6355], ["O", 0.895, 0.2551, 0.4014], ["B", 0.5706, 0.5921, 0.6606], ["O", 0.3328, 0.9425, 0.481], ["O", 0.3335, 0.5669, 0.1709], ["Si", 0.8539, 0.8964, 0.5633], ["Si", 0.7069, 0.111, 0.8668], ["O", 0.8559, 0.963, 0.0622], ["O", 0.8899, 0.8859, 0.8671], ["O", 0.0155, 0.1114, 0.0482], ["O", 0.5392, 0.5082, 0.1541], ["O", 0.9626, 0.6208, 0.0904], ["Si", 0.9711, 0.905, 0.7566], ["Si", 0.1968, 0.9943, 0.7953], ["O", 0.9419, 0.9885, 0.4928], ["O", 0.2343, 0.9887, 0.921], ["O", 0.3524, 0.5515, 0.9471], ["O", 0.4423, 0.0882, 0.5996], ["Si", 0.4291, 0.5085, 0.2417], ["Si", 0.2208, 0.8615, 0.5106], ["O", 0.511, 0.6219, 0.5691], ["O", 0.9509, 0.4522, 0.3101], ["O", 0.6026, 0.412, 0.967], ["O", 0.0995, 0.8978, 0.791], ["O", 0.7592, 0.9723, 0.6227], ["O", 0.9698, 0.7844, 0.3886], ["O", 0.3755, 0.1871, 0.2196], ["Si", 0.6157, 0.5214, 0.0371], ["O", 0.5284, 0.9368, 0.7349], ["O", 0.6153, 0.2613, 0.1225], ["O", 0.5254, 0.3234, 0.6203], ["O", 0.5434, 0.253, 0.3449], ["O", 0.5197, 0.0405, 0.4027], ["O", 0.217, 0.4118, 0.8583], ["O", 0.0476, 0.3114, 0.991], ["O", 0.9902, 0.4433, 0.5175], ["Si", 0.611, 0.1415, 0.3723], ["Si", 0.4836, 0.5353, 0.4724], ["O", 0.096, 0.7515, 0.2115], ["O", 0.0226, 0.8207, 0.022], ["Si", 0.3174, 0.5075, 0.8277], ["O", 0.8384, 0.1149, 0.8996], ["O", 0.9515, 0.4886, 0.7267], ["B", 0.879, 0.7273, 0.4426], ["O", 0.2943, 0.2744, 0.6432], ["O", 0.63, 0.2068, 0.9161], ["O", 0.0864, 0.6071, 0.3826], ["O", 0.4187, 0.0898, 0.83], ["O", 0.8485, 0.1581, 0.5952], ["O", 0.1686, 0.1227, 0.7584], ["O", 0.3719, 0.0668, 0.0548], ["O", 0.4293, 0.2731, 0.0173], ["O", 0.5965, 0.4637, 0.4563], ["Si", 0.7274, 0.2237, 0.1775], ["Si", 0.3969, 0.368, 0.6374], ["Si", 0.6335, 0.4065, 0.5721], ["Si", 0.1818, 0.651, 0.6814], ["O", 0.043, 0.5168, 0.9145], ["O", 0.8031, 0.7931, 0.4971], ["Si", 0.4041, 0.06, 0.4777], ["Si", 0.0898, 0.7382, 0.3432], ["O", 0.5818, 0.6194, 0.9536], ["Si", 0.2685, 0.5666, 0.0583], ["O", 0.6927, 0.1208, 0.2654], ["Si", 0.0383, 0.0382, 0.5697], ["O", 0.4425, 0.9009, 0.9385], ["O", 0.1894, 0.6725, 0.0404], ["O", 0.3853, 0.3841, 0.293], ["Si", 0.4102, 0.2545, 0.3232], ["Si", 0.5676, 0.2849, 0.0025], ["O", 0.6478, 0.992, 0.9092], ["Si", 0.884, 0.091, 0.0218], ["O", 0.2092, 0.2126, 0.0924], ["O", 0.8723, 0.6236, 0.8873], ["O", 0.3498, 0.1741, 0.4271], ["O", 0.2794, 0.6184, 0.7618], ["O", 0.2256, 0.7548, 0.598], ["O", 0.3041, 0.9552, 0.7182], ["O", 0.8704, 0.6129, 0.4439], ["Si", 0.0734, 0.2242, 0.0908], ["O", 0.7474, 0.5413, 0.0657], ["O", 0.4023, 0.4412, 0.7474], ["O", 0.4522, 0.5796, 0.3502], ["Si", 0.3425, 0.1882, 0.0948], ["O", 0.6881, 0.1643, 0.4718], ["Si", 0.5614, 0.9031, 0.8602], ["B", 0.5862, 0.6791, 0.8555], ["O", 0.8067, 0.7546, 0.0385], ["O", 0.1112, 0.1563, 0.5566], ["O", 0.9757, 0.029, 0.6956], ["Si", 0.9178, 0.325, 0.2837], ["O", 0.1299, 0.9429, 0.5608], ["O", 0.3815, 0.4516, 0.5299], ["O", 0.5536, 0.6436, 0.7571], ["O", 0.9204, 0.8313, 0.6609], ["Si", 0.8479, 0.6298, 0.0222]]}, "run_times": ["r²SCAN and HSE06 on the channel in our DFT code, 2 runs (3 to 12 atoms): 24 to 45 s each on 16 vCPUs (AMD EPYC, Intel Xeon).", "melt, quench and vibrations of the glass with PET-MAD, 6 runs (118 atoms): 2,269 to 2,342 s each on 4 vCPUs (AMD EPYC).", "r²SCAN relaxation of the glass in our DFT code, 6 runs (118 atoms): 123 to 298 s each on 16 vCPUs (AMD EPYC).", "levels of the glass in our DFT code, once with HSE06 and twice with dielectric-dependent PBE0, 6 runs (118 atoms): 240 to 403 s each on 16 vCPUs (AMD EPYC, Intel Xeon).", "melt and quench of the film with PET-MAD, 16 runs (142 atoms): 2,464 to 4,456 s each on 4 vCPUs (AMD EPYC).", "relaxation of the sheet on the film with PET-MAD and D3, 16 runs (178 atoms): 464 to 859 s each on 4 vCPUs (AMD EPYC).", "r²SCAN+rVV10 relaxation of the stack in our DFT code, 16 runs (178 atoms): 74 to 267 s each on 16 vCPUs (AMD EPYC, Intel Xeon)."]}